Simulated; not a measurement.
{"material": "amorphous Ta₀.₇Ti₀.₃O₂.₃₅ on GaN", "family": "amorphous insulators on GaN and silicon carbide", "design": {"channel": "GaN", "host": "Ta", "guest": "Ti", "share": 0.3, "nitrogen": 0}, "what": "one periodic stack of amorphous Ta₀.₇Ti₀.₃O₂.₃₅ and GaN(0001), with two interfaces", "formula": "Ga120Ta22Ti9H18N120O82", "method": "Quenched from the melt with the learned potential PET-MAD, and partly relaxed in r²SCAN with the channel's inner planes held. The barriers use this stack's line-up, HSE06 edges for the channel, and dielectric-dependent PBE0 edges for the vibrating glass. The channel is two mirrored halves, whose backs are capped with hydrogen and face each other across a gap.", "check_against_measurements": {"summary": "Barriers for holes were compared with 18 photoemission values from three groups, mostly of simple oxides on GaN. A change of insulator within one group's values was 0.63 eV off, against 1.03 eV for predicting no change, but among the metal oxides alone it was hardly better than predicting no change. Barriers for electrons failed the same check (1.6 eV off, no better than no change), and oxynitrides, the interface's own dipole and the other properties are unchecked.", "properties": {"barrier for holes": {"bar": "missed, with an error in a change of 0.63 eV, where 0.5 was allowed and predicting no change gives 1.03", "least_change_taken_as_resolved": "0.65 eV"}}, "failed": {"barrier for electrons": "an error in a change of 1.63 eV, against a bar of 0.50 and 1.60 for predicting no change"}}, "known_limit": "Against 12 measured cases on GaN and SiC, ten of this method's conduction edges were within about 0.8 eV, as often high as low. MgO's was about 3 eV too low, and that of an oxide of Al and Ti 1.5 eV too high. So a change in the barrier for electrons between insulators was no better than predicting none.", "caveats": ["By our own rule, a cell is partly crystallised if its cations' strongest Bragg peak is over half a perfect crystal's. Glassy ones have 0.15 to 0.4 of it, and some lie between.", "The hybrid's gaps of these glasses can miss those of real films by about 2 eV either way. Silica's is 9.9 eV against a measured 8.9 (Afanas'ev and Stesmans, 2000), and MgO's barriers on GaN are 2.3 eV for holes and 0.1 for electrons, against a measured 1.2 and 2.8 (Supardan and colleagues, 2019)."], "against_photoemission": "This very pair wasn't compared. In the check's Ta₂O₅ on GaN, the insulator's conduction edge over the channel's valence edge is 0.78 eV above one group's measured value, and the barrier for holes is 0.44 eV above one group's measured value. This design may miss by another amount.", "quench_ps": 13.8, "partly_crystallised": false, "strongest_bragg_peak_of_the_cations": 0.284, "barriers_ev": {"electrons": 0.953, "holes": 1.089}, "r2scan_gap_at_one_k_point_ev": 2.291, "largest_force_left_ev_angstrom": 0.086, "structure_from_learned_potential": {"lattice_angstrom": [[9.567, 5.524, 0.0], [-9.567, 5.524, 0.0], [0.0, 0.0, 46.381]], "sites_fractional": [["Ga", 0.0009, 0.504, 0.6072], ["Ga", 0.1617, 0.8309, 0.6056], ["Ga", 0.9967, 0.0021, 0.604], ["Ga", 0.1658, 0.3369, 0.6054], ["Ga", 0.3328, 0.6677, 0.6029], ["Ga", 0.3351, 0.1628, 0.6066], ["Ga", 0.4962, 0.5006, 0.6025], ["Ga", 0.6632, 0.8347, 0.603], ["Ga", 0.4957, 0.9971, 0.6017], ["Ga", 0.6648, 0.3376, 0.6043], ["Ga", 0.8315, 0.672, 0.6034], ["Ga", 0.8331, 0.1704, 0.6052], ["N", 0.1639, 0.666, 0.5914], ["N", 0.3262, 0.9956, 0.5903], ["N", 0.1682, 0.1687, 0.5932], ["N", 0.3296, 0.499, 0.5901], ["N", 0.4988, 0.8322, 0.5889], ["N", 0.4952, 0.331, 0.5907], ["N", 0.665, 0.6689, 0.5896], ["N", 0.8304, 0.004, 0.5907], ["N", 0.6657, 0.1699, 0.5918], ["N", 0.8364, 0.505, 0.5918], ["N", 0.999, 0.8366, 0.5907], ["N", 0.9985, 0.3375, 0.5914], ["Ga", 0.1657, 0.6663, 0.5493], ["Ga", 0.3314, 0.9993, 0.5488], ["Ga", 0.1678, 0.1674, 0.5499], ["Ga", 0.3325, 0.4996, 0.5485], ["Ga", 0.5, 0.8328, 0.5478], ["Ga", 0.4989, 0.3323, 0.5489], ["Ga", 0.6667, 0.6671, 0.5482], ["Ga", 0.8329, 0.0008, 0.5488], ["Ga", 0.6673, 0.1675, 0.5491], ["Ga", 0.8347, 0.5008, 0.5493], ["Ga", 0.0003, 0.8338, 0.5488], ["Ga", 1.0, 0.3345, 0.5494], ["N", 0.0, 0.5, 0.5351], ["N", 0.1667, 0.8333, 0.5351], ["N", 0.0, 0.0, 0.5351], ["N", 0.1667, 0.3333, 0.5351], ["N", 0.3333, 0.6667, 0.5351], ["N", 0.3333, 0.1667, 0.5351], ["N", 0.5, 0.5, 0.5351], ["N", 0.6667, 0.8333, 0.5351], ["N", 0.5, 0.0, 0.5351], ["N", 0.6667, 0.3333, 0.5351], ["N", 0.8333, 0.6667, 0.5351], ["N", 0.8333, 0.1667, 0.5351], ["Ga", 0.0, 0.5, 0.4929], ["Ga", 0.1667, 0.8333, 0.4929], ["Ga", 0.0, 0.0, 0.4929], ["Ga", 0.1667, 0.3333, 0.4929], ["Ga", 0.3333, 0.6667, 0.4929], ["Ga", 0.3333, 0.1667, 0.4929], ["Ga", 0.5, 0.5, 0.4929], ["Ga", 0.6667, 0.8333, 0.4929], ["Ga", 0.5, 0.0, 0.4929], ["Ga", 0.6667, 0.3333, 0.4929], ["Ga", 0.8333, 0.6667, 0.4929], ["Ga", 0.8333, 0.1667, 0.4929], ["N", 0.1667, 0.6667, 0.4791], ["N", 0.3333, 1.0, 0.4791], ["N", 0.1667, 0.1667, 0.4791], ["N", 0.3333, 0.5, 0.4791], ["N", 0.5, 0.8333, 0.4791], ["N", 0.5, 0.3333, 0.4791], ["N", 0.6667, 0.6667, 0.4791], ["N", 0.8333, 1.0, 0.4791], ["N", 0.6667, 0.1667, 0.4791], ["N", 0.8333, 0.5, 0.4791], ["N", 0.0, 0.8333, 0.4791], ["N", 1.0, 0.3333, 0.4791], ["Ga", 0.1667, 0.6667, 0.437], ["Ga", 0.3333, 1.0, 0.437], ["Ga", 0.1667, 0.1667, 0.437], ["Ga", 0.3333, 0.5, 0.437], ["Ga", 0.5, 0.8333, 0.437], ["Ga", 0.5, 0.3333, 0.437], ["Ga", 0.6667, 0.6667, 0.437], ["Ga", 0.8333, 1.0, 0.437], ["Ga", 0.6667, 0.1667, 0.437], ["Ga", 0.8333, 0.5, 0.437], ["Ga", 0.0, 0.8333, 0.437], ["Ga", 1.0, 0.3333, 0.437], ["N", 0.0, 0.5, 0.4232], ["N", 0.1667, 0.8333, 0.4232], ["N", 0.0, 0.0, 0.4232], ["N", 0.1667, 0.3333, 0.4232], ["N", 0.3333, 0.6667, 0.4232], ["N", 0.3333, 0.1667, 0.4232], ["N", 0.5, 0.5, 0.4232], ["N", 0.6667, 0.8333, 0.4232], ["N", 0.5, 0.0, 0.4232], ["N", 0.6667, 0.3333, 0.4232], ["N", 0.8333, 0.6667, 0.4232], ["N", 0.8333, 0.1667, 0.4232], ["Ga", 0.0, 0.5, 0.381], ["Ga", 0.1667, 0.8333, 0.381], ["Ga", 0.0, 0.0, 0.381], ["Ga", 0.1667, 0.3333, 0.381], ["Ga", 0.3333, 0.6667, 0.381], ["Ga", 0.3333, 0.1667, 0.381], ["Ga", 0.5, 0.5, 0.381], ["Ga", 0.6667, 0.8333, 0.381], ["Ga", 0.5, 0.0, 0.381], ["Ga", 0.6667, 0.3333, 0.381], ["Ga", 0.8333, 0.6667, 0.381], ["Ga", 0.8333, 0.1667, 0.381], ["N", 0.1667, 0.6667, 0.3672], ["N", 0.3333, 1.0, 0.3672], ["N", 0.1667, 0.1667, 0.3672], ["N", 0.3333, 0.5, 0.3672], ["N", 0.5, 0.8333, 0.3672], ["N", 0.5, 0.3333, 0.3672], ["N", 0.6667, 0.6667, 0.3672], ["N", 0.8333, 1.0, 0.3672], ["N", 0.6667, 0.1667, 0.3672], ["N", 0.8333, 0.5, 0.3672], ["N", 0.0, 0.8333, 0.3672], ["N", 1.0, 0.3333, 0.3672], ["H", 0.3333, 1.0, 0.3452], ["H", 0.1667, 0.1667, 0.3452], ["H", 0.3333, 0.5, 0.3452], ["H", 0.5, 0.8333, 0.3452], ["H", 0.6667, 0.6667, 0.3452], ["H", 0.6667, 0.1667, 0.3452], ["H", 0.8333, 0.5, 0.3452], ["H", 0.0, 0.8333, 0.3452], ["H", 1.0, 0.3333, 0.3452], ["Ga", 0.9973, 0.4972, 0.9982], ["Ga", 0.1695, 0.8336, 0.9989], ["Ga", 0.0062, 0.0011, 0.0005], ["Ga", 0.166, 0.3296, 0.9991], ["Ga", 0.336, 0.6666, 0.001], ["Ga", 0.3387, 0.1712, 0.999], ["Ga", 0.5078, 0.5005, 0.9995], ["Ga", 0.6705, 0.8311, 0.0006], ["Ga", 0.4992, 0.9996, 0.004], ["Ga", 0.668, 0.3295, 0.0017], ["Ga", 0.84, 0.6706, 0.0013], ["Ga", 0.8318, 0.1641, 0.9981], ["N", 0.1653, 0.6639, 0.013], ["N", 0.331, 0.0019, 0.0141], ["N", 0.172, 0.168, 0.0143], ["N", 0.3365, 0.4983, 0.0121], ["N", 0.5038, 0.8328, 0.0146], ["N", 0.502, 0.3331, 0.0144], ["N", 0.6699, 0.665, 0.0151], ["N", 0.8377, 0.0008, 0.0129], ["N", 0.6691, 0.1643, 0.0155], ["N", 0.8337, 0.4993, 0.0137], ["N", 0.007, 0.8355, 0.0147], ["N", 0.9992, 0.3317, 0.0124], ["Ga", 0.1657, 0.6663, 0.0554], ["Ga", 0.3317, 0.0005, 0.0561], ["Ga", 0.1678, 0.1669, 0.0558], ["Ga", 0.3339, 0.4992, 0.0552], ["Ga", 0.5009, 0.8329, 0.0564], ["Ga", 0.4998, 0.3331, 0.056], ["Ga", 0.667, 0.666, 0.0563], ["Ga", 0.8341, 0.0006, 0.0554], ["Ga", 0.6679, 0.1668, 0.0567], ["Ga", 0.8337, 0.5001, 0.0558], ["Ga", 0.0014, 0.834, 0.0562], ["Ga", 0.9997, 0.3331, 0.055], ["N", 0.0, 0.5, 0.0698], ["N", 0.1667, 0.8333, 0.0698], ["N", 0.0, 0.0, 0.0698], ["N", 0.1667, 0.3333, 0.0698], ["N", 0.3333, 0.6667, 0.0698], ["N", 0.3333, 0.1667, 0.0698], ["N", 0.5, 0.5, 0.0698], ["N", 0.6667, 0.8333, 0.0698], ["N", 0.5, 0.0, 0.0698], ["N", 0.6667, 0.3333, 0.0698], ["N", 0.8333, 0.6667, 0.0698], ["N", 0.8333, 0.1667, 0.0698], ["Ga", 0.0, 0.5, 0.112], ["Ga", 0.1667, 0.8333, 0.112], ["Ga", 0.0, 0.0, 0.112], ["Ga", 0.1667, 0.3333, 0.112], ["Ga", 0.3333, 0.6667, 0.112], ["Ga", 0.3333, 0.1667, 0.112], ["Ga", 0.5, 0.5, 0.112], ["Ga", 0.6667, 0.8333, 0.112], ["Ga", 0.5, 0.0, 0.112], ["Ga", 0.6667, 0.3333, 0.112], ["Ga", 0.8333, 0.6667, 0.112], ["Ga", 0.8333, 0.1667, 0.112], ["N", 0.1667, 0.6667, 0.1258], ["N", 0.3333, 1.0, 0.1258], ["N", 0.1667, 0.1667, 0.1258], ["N", 0.3333, 0.5, 0.1258], ["N", 0.5, 0.8333, 0.1258], ["N", 0.5, 0.3333, 0.1258], ["N", 0.6667, 0.6667, 0.1258], ["N", 0.8333, 1.0, 0.1258], ["N", 0.6667, 0.1667, 0.1258], ["N", 0.8333, 0.5, 0.1258], ["N", 0.0, 0.8333, 0.1258], ["N", 1.0, 0.3333, 0.1258], ["Ga", 0.1667, 0.6667, 0.168], ["Ga", 0.3333, 1.0, 0.168], ["Ga", 0.1667, 0.1667, 0.168], ["Ga", 0.3333, 0.5, 0.168], ["Ga", 0.5, 0.8333, 0.168], ["Ga", 0.5, 0.3333, 0.168], ["Ga", 0.6667, 0.6667, 0.168], ["Ga", 0.8333, 1.0, 0.168], ["Ga", 0.6667, 0.1667, 0.168], ["Ga", 0.8333, 0.5, 0.168], ["Ga", 0.0, 0.8333, 0.168], ["Ga", 1.0, 0.3333, 0.168], ["N", 0.0, 0.5, 0.1818], ["N", 0.1667, 0.8333, 0.1818], ["N", 0.0, 0.0, 0.1818], ["N", 0.1667, 0.3333, 0.1818], ["N", 0.3333, 0.6667, 0.1818], ["N", 0.3333, 0.1667, 0.1818], ["N", 0.5, 0.5, 0.1818], ["N", 0.6667, 0.8333, 0.1818], ["N", 0.5, 0.0, 0.1818], ["N", 0.6667, 0.3333, 0.1818], ["N", 0.8333, 0.6667, 0.1818], ["N", 0.8333, 0.1667, 0.1818], ["Ga", 0.0, 0.5, 0.224], ["Ga", 0.1667, 0.8333, 0.224], ["Ga", 0.0, 0.0, 0.224], ["Ga", 0.1667, 0.3333, 0.224], ["Ga", 0.3333, 0.6667, 0.224], ["Ga", 0.3333, 0.1667, 0.224], ["Ga", 0.5, 0.5, 0.224], ["Ga", 0.6667, 0.8333, 0.224], ["Ga", 0.5, 0.0, 0.224], ["Ga", 0.6667, 0.3333, 0.224], ["Ga", 0.8333, 0.6667, 0.224], ["Ga", 0.8333, 0.1667, 0.224], ["N", 0.1667, 0.6667, 0.2378], ["N", 0.3333, 1.0, 0.2378], ["N", 0.1667, 0.1667, 0.2378], ["N", 0.3333, 0.5, 0.2378], ["N", 0.5, 0.8333, 0.2378], ["N", 0.5, 0.3333, 0.2378], ["N", 0.6667, 0.6667, 0.2378], ["N", 0.8333, 1.0, 0.2378], ["N", 0.6667, 0.1667, 0.2378], ["N", 0.8333, 0.5, 0.2378], ["N", 0.0, 0.8333, 0.2378], ["N", 1.0, 0.3333, 0.2378], ["H", 0.3333, 1.0, 0.2598], ["H", 0.1667, 0.1667, 0.2598], ["H", 0.3333, 0.5, 0.2598], ["H", 0.5, 0.8333, 0.2598], ["H", 0.6667, 0.6667, 0.2598], ["H", 0.6667, 0.1667, 0.2598], ["H", 0.8333, 0.5, 0.2598], ["H", 0.0, 0.8333, 0.2598], ["H", 1.0, 0.3333, 0.2598], ["O", 0.5786, 0.217, 0.8508], ["O", 0.0184, 0.7019, 0.9115], ["Ti", 0.626, 0.1116, 0.9425], ["Ta", 0.4937, 0.5228, 0.7151], ["O", 0.684, 0.8656, 0.7482], ["O", 0.8676, 0.3343, 0.6983], ["Ti", 0.325, 0.2562, 0.8044], ["O", 0.4646, 0.2371, 0.7883], ["Ta", 0.0289, 0.8568, 0.9336], ["Ta", 0.824, 0.8578, 0.6686], ["Ta", 0.5523, 0.053, 0.8346], ["O", 0.5488, 0.9273, 0.9235], ["Ti", 0.1776, 0.2693, 0.8685], ["O", 0.4587, 0.6096, 0.7498], ["O", 0.5783, 0.1815, 0.6875], ["O", 0.6737, 0.7913, 0.9626], ["O", 0.3582, 0.2144, 0.9574], ["O", 0.1503, 0.2893, 0.9607], ["O", 0.963, 0.4832, 0.9591], ["O", 0.1731, 0.4231, 0.8571], ["O", 0.1658, 0.7014, 0.8496], ["Ta", 0.9295, 0.5117, 0.9212], ["O", 0.2224, 0.2816, 0.9053], ["O", 0.4732, 0.8731, 0.6891], ["Ta", 0.4195, 0.0351, 0.6699], ["Ta", 0.0335, 0.9885, 0.7807], ["Ta", 0.8476, 0.9931, 0.846], ["O", 0.9954, 0.1234, 0.8672], ["O", 0.6635, 0.5924, 0.7388], ["O", 0.5386, 0.7214, 0.7968], ["O", 0.5036, 0.9357, 0.8655], ["O", 0.5109, 0.5218, 0.6416], ["O", 0.8743, 0.7126, 0.9627], ["Ta", 0.0048, 0.69, 0.6756], ["Ti", 0.5449, 0.3432, 0.9373], ["Ta", 0.667, 0.6999, 0.7703], ["O", 0.3462, 0.673, 0.642], ["O", 0.0031, 0.5055, 0.6502], ["O", 0.5848, 0.2009, 0.9139], ["Ti", 0.6506, 0.5168, 0.6599], ["O", 0.189, 0.7829, 0.7676], ["Ta", 0.7107, 0.3508, 0.7044], ["O", 0.5568, 0.4115, 0.6941], ["O", 0.4666, 0.9976, 0.9646], ["O", 0.1863, 0.1929, 0.7752], ["O", 0.9403, 0.0407, 0.8082], ["O", 0.5069, 0.3607, 0.8997], ["O", 0.8145, 0.685, 0.6439], ["O", 0.4076, 0.6589, 0.8655], ["O", 0.6572, 0.832, 0.6436], ["O", 0.8589, 0.2013, 0.6453], ["O", 0.3657, 0.938, 0.8179], ["Ta", 0.1872, 0.7842, 0.8086], ["O", 0.0798, 0.2997, 0.7028], ["O", 0.6377, 0.6887, 0.6872], ["O", 0.5679, 0.6726, 0.9109], ["O", 0.1458, 0.3538, 0.6444], ["O", 0.683, 0.122, 0.7368], ["O", 0.6384, 0.282, 0.9632], ["O", 0.1842, 0.8355, 0.9576], ["Ta", 0.5483, 0.1602, 0.7633], ["O", 0.3635, 0.436, 0.8036], ["O", 0.049, 0.0081, 0.9616], ["O", 0.1207, 0.7922, 0.6444], ["O", 0.6111, 0.0968, 0.7929], ["O", 0.1021, 0.9541, 0.7432], ["Ta", 0.1523, 0.2904, 0.7388], ["O", 0.9778, 0.6639, 0.8126], ["O", 0.8166, 0.5373, 0.6879], ["O", 0.3793, 0.5728, 0.6939], ["Ti", 0.191, 0.1802, 0.9392], ["O", 0.8088, 0.992, 0.6931], ["O", 0.1077, 0.707, 0.7073], ["O", 0.952, 0.9791, 0.6426], ["O", 0.3426, 0.694, 0.9617], ["O", 0.7839, 0.1411, 0.9595], ["Ta", 0.4824, 0.7357, 0.6696], ["O", 0.7376, 0.5085, 0.9247], ["O", 0.9488, 0.8193, 0.6891], ["O", 0.8444, 0.8121, 0.8405], ["O", 0.6631, 0.3392, 0.7431], ["O", 0.2507, 0.6463, 0.8033], ["O", 0.6683, 0.3839, 0.6424], ["O", 0.9632, 0.1157, 0.7481], ["O", 0.1508, 0.0147, 0.9137], ["Ta", 0.6999, 0.6765, 0.9372], ["O", 0.3925, 0.0218, 0.7461], ["O", 0.4771, 0.9626, 0.6397], ["O", 0.3606, 0.1294, 0.6449], ["O", 0.6787, 0.5787, 0.7994], ["O", 0.7367, 0.5078, 0.8571], ["Ta", 0.355, 0.581, 0.7858], ["O", 0.0854, 0.5069, 0.9039], ["Ti", 0.3484, 0.8277, 0.9416], ["Ta", 0.2156, 0.602, 0.8739], ["Ta", 0.531, 0.8057, 0.8911], ["O", 0.135, 0.9412, 0.8043], ["O", 0.7115, 0.891, 0.8751], ["Ta", 0.7826, 0.0335, 0.7311], ["O", 0.8623, 0.8167, 0.7747], ["O", 0.8215, 0.3709, 0.8932], ["O", 0.5561, 0.4986, 0.9603], ["O", 0.335, 0.3436, 0.7273], ["O", 0.3184, 0.748, 0.9047], ["O", 0.273, 0.9613, 0.6959], ["O", 0.7353, 0.0671, 0.8351], ["Ta", 0.999, 0.3391, 0.667], ["Ta", 0.8134, 0.6396, 0.8287], ["O", 0.8569, 0.8152, 0.9155], ["Ti", 0.6489, 0.3427, 0.8821], ["Ti", 0.2071, 0.8811, 0.7332], ["O", 0.2691, 0.2182, 0.8409], ["O", 0.1884, 0.445, 0.7593]]}, "structure_after_r2scan": {"lattice_angstrom": [[9.567, 5.524, 0.0], [-9.567, 5.524, 0.0], [0.0, 0.0, 46.381]], "sites_fractional": [["Ga", 0.0014, 0.503, 0.6073], ["Ga", 0.1622, 0.83, 0.6061], ["Ga", 0.9973, 0.0012, 0.6042], ["Ga", 0.1665, 0.3362, 0.6056], ["Ga", 0.3334, 0.6673, 0.6033], ["Ga", 0.3357, 0.1624, 0.6068], ["Ga", 0.497, 0.4999, 0.6027], ["Ga", 0.664, 0.8344, 0.6032], ["Ga", 0.4963, 0.9965, 0.6021], ["Ga", 0.6656, 0.3368, 0.6043], ["Ga", 0.8321, 0.6712, 0.6038], ["Ga", 0.8337, 0.1697, 0.6055], ["N", 0.1646, 0.6656, 0.5917], ["N", 0.3268, 0.995, 0.5906], ["N", 0.1687, 0.168, 0.5932], ["N", 0.3305, 0.4989, 0.5903], ["N", 0.4995, 0.8319, 0.5891], ["N", 0.4962, 0.3307, 0.5908], ["N", 0.6657, 0.6684, 0.5899], ["N", 0.8313, 0.0035, 0.5908], ["N", 0.6664, 0.1691, 0.5918], ["N", 0.8369, 0.5044, 0.5918], ["N", 0.9996, 0.8357, 0.591], ["N", 0.9992, 0.337, 0.5915], ["Ga", 0.1658, 0.6664, 0.5494], ["Ga", 0.3315, 0.9992, 0.5489], ["Ga", 0.1678, 0.1674, 0.5499], ["Ga", 0.3326, 0.4996, 0.5487], ["Ga", 0.5, 0.8328, 0.5479], ["Ga", 0.499, 0.3323, 0.5489], ["Ga", 0.6668, 0.6671, 0.5484], ["Ga", 0.833, 0.0008, 0.5488], ["Ga", 0.6673, 0.1674, 0.5492], ["Ga", 0.8348, 0.5009, 0.5494], ["Ga", 0.0004, 0.8337, 0.549], ["Ga", 0.0001, 0.3345, 0.5494], ["N", 0.0, 0.5, 0.5351], ["N", 0.1667, 0.8333, 0.5351], ["N", 0.0, 0.0, 0.5351], ["N", 0.1667, 0.3333, 0.5351], ["N", 0.3333, 0.6667, 0.5351], ["N", 0.3333, 0.1667, 0.5351], ["N", 0.5, 0.5, 0.5351], ["N", 0.6667, 0.8333, 0.5351], ["N", 0.5, 0.0, 0.5351], ["N", 0.6667, 0.3333, 0.5351], ["N", 0.8333, 0.6667, 0.5351], ["N", 0.8333, 0.1667, 0.5351], ["Ga", 0.0, 0.5, 0.4929], ["Ga", 0.1667, 0.8333, 0.4929], ["Ga", 0.0, 0.0, 0.4929], ["Ga", 0.1667, 0.3333, 0.4929], ["Ga", 0.3333, 0.6667, 0.4929], ["Ga", 0.3333, 0.1667, 0.4929], ["Ga", 0.5, 0.5, 0.4929], ["Ga", 0.6667, 0.8333, 0.4929], ["Ga", 0.5, 0.0, 0.4929], ["Ga", 0.6667, 0.3333, 0.4929], ["Ga", 0.8333, 0.6667, 0.4929], ["Ga", 0.8333, 0.1667, 0.4929], ["N", 0.1667, 0.6667, 0.4791], ["N", 0.3333, 1.0, 0.4791], ["N", 0.1667, 0.1667, 0.4791], ["N", 0.3333, 0.5, 0.4791], ["N", 0.5, 0.8333, 0.4791], ["N", 0.5, 0.3333, 0.4791], ["N", 0.6667, 0.6667, 0.4791], ["N", 0.8333, 1.0, 0.4791], ["N", 0.6667, 0.1667, 0.4791], ["N", 0.8333, 0.5, 0.4791], ["N", 0.0, 0.8333, 0.4791], ["N", 1.0, 0.3333, 0.4791], ["Ga", 0.1667, 0.6667, 0.437], ["Ga", 0.3333, 1.0, 0.437], ["Ga", 0.1667, 0.1667, 0.437], ["Ga", 0.3333, 0.5, 0.437], ["Ga", 0.5, 0.8333, 0.437], ["Ga", 0.5, 0.3333, 0.437], ["Ga", 0.6667, 0.6667, 0.437], ["Ga", 0.8333, 1.0, 0.437], ["Ga", 0.6667, 0.1667, 0.437], ["Ga", 0.8333, 0.5, 0.437], ["Ga", 0.0, 0.8333, 0.437], ["Ga", 1.0, 0.3333, 0.437], ["N", 0.0, 0.5, 0.4232], ["N", 0.1667, 0.8333, 0.4232], ["N", 0.0, 0.0, 0.4232], ["N", 0.1667, 0.3333, 0.4232], ["N", 0.3333, 0.6667, 0.4232], ["N", 0.3333, 0.1667, 0.4232], ["N", 0.5, 0.5, 0.4232], ["N", 0.6667, 0.8333, 0.4232], ["N", 0.5, 0.0, 0.4232], ["N", 0.6667, 0.3333, 0.4232], ["N", 0.8333, 0.6667, 0.4232], ["N", 0.8333, 0.1667, 0.4232], ["Ga", 0.0, 0.5, 0.381], ["Ga", 0.1667, 0.8333, 0.381], ["Ga", 0.0, 0.0, 0.381], ["Ga", 0.1667, 0.3333, 0.381], ["Ga", 0.3333, 0.6667, 0.381], ["Ga", 0.3333, 0.1667, 0.381], ["Ga", 0.5, 0.5, 0.381], ["Ga", 0.6667, 0.8333, 0.381], ["Ga", 0.5, 0.0, 0.381], ["Ga", 0.6667, 0.3333, 0.381], ["Ga", 0.8333, 0.6667, 0.381], ["Ga", 0.8333, 0.1667, 0.381], ["N", 0.1667, 0.6667, 0.3672], ["N", 0.3333, 1.0, 0.3672], ["N", 0.1667, 0.1667, 0.3672], ["N", 0.3333, 0.5, 0.3672], ["N", 0.5, 0.8333, 0.3672], ["N", 0.5, 0.3333, 0.3672], ["N", 0.6667, 0.6667, 0.3672], ["N", 0.8333, 1.0, 0.3672], ["N", 0.6667, 0.1667, 0.3672], ["N", 0.8333, 0.5, 0.3672], ["N", 0.0, 0.8333, 0.3672], ["N", 1.0, 0.3333, 0.3672], ["H", 0.3333, 1.0, 0.3452], ["H", 0.1667, 0.1667, 0.3452], ["H", 0.3333, 0.5, 0.3452], ["H", 0.5, 0.8333, 0.3452], ["H", 0.6667, 0.6667, 0.3452], ["H", 0.6667, 0.1667, 0.3452], ["H", 0.8333, 0.5, 0.3452], ["H", 0.0, 0.8333, 0.3452], ["H", 1.0, 0.3333, 0.3452], ["Ga", 0.9961, 0.4971, 0.9982], ["Ga", 0.1687, 0.8335, 0.9991], ["Ga", 0.0056, 0.0011, 0.0006], ["Ga", 0.165, 0.3297, 0.9992], ["Ga", 0.3351, 0.667, 0.0011], ["Ga", 0.3373, 0.1713, 0.9992], ["Ga", 0.5076, 0.5005, 0.9997], ["Ga", 0.6696, 0.8309, 0.0008], ["Ga", 0.4985, 1.0, 0.0038], ["Ga", 0.6669, 0.3293, 0.0016], ["Ga", 0.8389, 0.6706, 0.0014], ["Ga", 0.8304, 0.1635, 0.9982], ["N", 0.1645, 0.6639, 0.013], ["N", 0.3304, 0.002, 0.0141], ["N", 0.1712, 0.1681, 0.0144], ["N", 0.3362, 0.4987, 0.012], ["N", 0.5031, 0.8332, 0.0145], ["N", 0.5013, 0.333, 0.0144], ["N", 0.6695, 0.6652, 0.0151], ["N", 0.8371, 0.0006, 0.0129], ["N", 0.6682, 0.1643, 0.0154], ["N", 0.8328, 0.4993, 0.0137], ["N", 0.0064, 0.8357, 0.0147], ["N", 0.9982, 0.3317, 0.0124], ["Ga", 0.1655, 0.6662, 0.0554], ["Ga", 0.3316, 0.0006, 0.0561], ["Ga", 0.1677, 0.1669, 0.0559], ["Ga", 0.3338, 0.4992, 0.0552], ["Ga", 0.5008, 0.8331, 0.0564], ["Ga", 0.4997, 0.3331, 0.056], ["Ga", 0.6669, 0.6661, 0.0564], ["Ga", 0.8341, 0.0007, 0.0554], ["Ga", 0.6677, 0.1668, 0.0567], ["Ga", 0.8335, 0.5001, 0.0558], ["Ga", 0.0013, 0.834, 0.0562], ["Ga", 0.9994, 0.333, 0.055], ["N", 0.0, 0.5, 0.0698], ["N", 0.1667, 0.8333, 0.0698], ["N", 0.0, 0.0, 0.0698], ["N", 0.1667, 0.3333, 0.0698], ["N", 0.3333, 0.6667, 0.0698], ["N", 0.3333, 0.1667, 0.0698], ["N", 0.5, 0.5, 0.0698], ["N", 0.6667, 0.8333, 0.0698], ["N", 0.5, 0.0, 0.0698], ["N", 0.6667, 0.3333, 0.0698], ["N", 0.8333, 0.6667, 0.0698], ["N", 0.8333, 0.1667, 0.0698], ["Ga", 0.0, 0.5, 0.112], ["Ga", 0.1667, 0.8333, 0.112], ["Ga", 0.0, 0.0, 0.112], ["Ga", 0.1667, 0.3333, 0.112], ["Ga", 0.3333, 0.6667, 0.112], ["Ga", 0.3333, 0.1667, 0.112], ["Ga", 0.5, 0.5, 0.112], ["Ga", 0.6667, 0.8333, 0.112], ["Ga", 0.5, 0.0, 0.112], ["Ga", 0.6667, 0.3333, 0.112], ["Ga", 0.8333, 0.6667, 0.112], ["Ga", 0.8333, 0.1667, 0.112], ["N", 0.1667, 0.6667, 0.1258], ["N", 0.3333, 1.0, 0.1258], ["N", 0.1667, 0.1667, 0.1258], ["N", 0.3333, 0.5, 0.1258], ["N", 0.5, 0.8333, 0.1258], ["N", 0.5, 0.3333, 0.1258], ["N", 0.6667, 0.6667, 0.1258], ["N", 0.8333, 1.0, 0.1258], ["N", 0.6667, 0.1667, 0.1258], ["N", 0.8333, 0.5, 0.1258], ["N", 0.0, 0.8333, 0.1258], ["N", 1.0, 0.3333, 0.1258], ["Ga", 0.1667, 0.6667, 0.168], ["Ga", 0.3333, 1.0, 0.168], ["Ga", 0.1667, 0.1667, 0.168], ["Ga", 0.3333, 0.5, 0.168], ["Ga", 0.5, 0.8333, 0.168], ["Ga", 0.5, 0.3333, 0.168], ["Ga", 0.6667, 0.6667, 0.168], ["Ga", 0.8333, 1.0, 0.168], ["Ga", 0.6667, 0.1667, 0.168], ["Ga", 0.8333, 0.5, 0.168], ["Ga", 0.0, 0.8333, 0.168], ["Ga", 1.0, 0.3333, 0.168], ["N", 0.0, 0.5, 0.1818], ["N", 0.1667, 0.8333, 0.1818], ["N", 0.0, 0.0, 0.1818], ["N", 0.1667, 0.3333, 0.1818], ["N", 0.3333, 0.6667, 0.1818], ["N", 0.3333, 0.1667, 0.1818], ["N", 0.5, 0.5, 0.1818], ["N", 0.6667, 0.8333, 0.1818], ["N", 0.5, 0.0, 0.1818], ["N", 0.6667, 0.3333, 0.1818], ["N", 0.8333, 0.6667, 0.1818], ["N", 0.8333, 0.1667, 0.1818], ["Ga", 0.0, 0.5, 0.224], ["Ga", 0.1667, 0.8333, 0.224], ["Ga", 0.0, 0.0, 0.224], ["Ga", 0.1667, 0.3333, 0.224], ["Ga", 0.3333, 0.6667, 0.224], ["Ga", 0.3333, 0.1667, 0.224], ["Ga", 0.5, 0.5, 0.224], ["Ga", 0.6667, 0.8333, 0.224], ["Ga", 0.5, 0.0, 0.224], ["Ga", 0.6667, 0.3333, 0.224], ["Ga", 0.8333, 0.6667, 0.224], ["Ga", 0.8333, 0.1667, 0.224], ["N", 0.1667, 0.6667, 0.2378], ["N", 0.3333, 1.0, 0.2378], ["N", 0.1667, 0.1667, 0.2378], ["N", 0.3333, 0.5, 0.2378], ["N", 0.5, 0.8333, 0.2378], ["N", 0.5, 0.3333, 0.2378], ["N", 0.6667, 0.6667, 0.2378], ["N", 0.8333, 1.0, 0.2378], ["N", 0.6667, 0.1667, 0.2378], ["N", 0.8333, 0.5, 0.2378], ["N", 0.0, 0.8333, 0.2378], ["N", 1.0, 0.3333, 0.2378], ["H", 0.3333, 1.0, 0.2598], ["H", 0.1667, 0.1667, 0.2598], ["H", 0.3333, 0.5, 0.2598], ["H", 0.5, 0.8333, 0.2598], ["H", 0.6667, 0.6667, 0.2598], ["H", 0.6667, 0.1667, 0.2598], ["H", 0.8333, 0.5, 0.2598], ["H", 0.0, 0.8333, 0.2598], ["H", 1.0, 0.3333, 0.2598], ["O", 0.572, 0.2152, 0.8513], ["O", 0.0159, 0.7008, 0.912], ["Ti", 0.6242, 0.1098, 0.942], ["Ta", 0.4965, 0.5227, 0.7154], ["O", 0.685, 0.8723, 0.7487], ["O", 0.8666, 0.3267, 0.6987], ["Ti", 0.3232, 0.2603, 0.8051], ["O", 0.4641, 0.2414, 0.7893], ["Ta", 0.0266, 0.8566, 0.9335], ["Ta", 0.8253, 0.8568, 0.6689], ["Ta", 0.5467, 0.0523, 0.8347], ["O", 0.5447, 0.9266, 0.9231], ["Ti", 0.1697, 0.2653, 0.8686], ["O", 0.4596, 0.6057, 0.7504], ["O", 0.575, 0.1803, 0.6881], ["O", 0.6709, 0.7916, 0.9627], ["O", 0.3556, 0.2143, 0.9577], ["O", 0.1497, 0.2897, 0.9608], ["O", 0.9588, 0.4822, 0.9592], ["O", 0.1644, 0.4186, 0.8573], ["O", 0.1614, 0.6997, 0.8498], ["Ta", 0.9251, 0.5098, 0.9212], ["O", 0.2192, 0.2813, 0.9051], ["O", 0.477, 0.8743, 0.6898], ["Ta", 0.418, 0.0355, 0.67], ["Ta", 0.0313, 0.9908, 0.7814], ["Ta", 0.8433, 0.9931, 0.8462], ["O", 0.9874, 0.1195, 0.869], ["O", 0.6687, 0.5994, 0.7382], ["O", 0.5347, 0.724, 0.7966], ["O", 0.4988, 0.9334, 0.8653], ["O", 0.512, 0.5177, 0.6419], ["O", 0.8716, 0.7125, 0.9629], ["Ta", 0.0048, 0.6885, 0.6761], ["Ti", 0.5422, 0.3414, 0.9374], ["Ta", 0.6643, 0.7029, 0.7699], ["O", 0.3479, 0.6727, 0.6423], ["O", 0.004, 0.5036, 0.6503], ["O", 0.5801, 0.2022, 0.9142], ["Ti", 0.6521, 0.5131, 0.66], ["O", 0.1839, 0.782, 0.7678], ["Ta", 0.7118, 0.3473, 0.7051], ["O", 0.5607, 0.4116, 0.6944], ["O", 0.4656, 0.9975, 0.9645], ["O", 0.1857, 0.195, 0.776], ["O", 0.9438, 0.0471, 0.8093], ["O", 0.5017, 0.3596, 0.9001], ["O", 0.8164, 0.6821, 0.6443], ["O", 0.402, 0.6542, 0.8655], ["O", 0.6585, 0.8308, 0.6437], ["O", 0.8595, 0.1997, 0.6454], ["O", 0.3584, 0.936, 0.8184], ["Ta", 0.1804, 0.7821, 0.8089], ["O", 0.0833, 0.3013, 0.7029], ["O", 0.6402, 0.6886, 0.6869], ["O", 0.5626, 0.6716, 0.9116], ["O", 0.1465, 0.3505, 0.6446], ["O", 0.6808, 0.1253, 0.7372], ["O", 0.6368, 0.2811, 0.9633], ["O", 0.1819, 0.8357, 0.9581], ["Ta", 0.5458, 0.1632, 0.764], ["O", 0.3582, 0.4392, 0.8055], ["O", 0.0481, 0.0085, 0.9617], ["O", 0.1236, 0.7935, 0.6452], ["O", 0.6073, 0.0972, 0.7931], ["O", 0.1017, 0.958, 0.7437], ["Ta", 0.1545, 0.2901, 0.7389], ["O", 0.9716, 0.6623, 0.813], ["O", 0.8193, 0.5332, 0.6884], ["O", 0.384, 0.5767, 0.6947], ["Ti", 0.1883, 0.1801, 0.9392], ["O", 0.8095, 0.9893, 0.6934], ["O", 0.1058, 0.7066, 0.7079], ["O", 0.9537, 0.9769, 0.6429], ["O", 0.3411, 0.6966, 0.9619], ["O", 0.7797, 0.1381, 0.9598], ["Ta", 0.4847, 0.7376, 0.6698], ["O", 0.7351, 0.5097, 0.9243], ["O", 0.9482, 0.8167, 0.6897], ["O", 0.8353, 0.8102, 0.84], ["O", 0.6651, 0.3431, 0.7438], ["O", 0.2451, 0.6449, 0.8033], ["O", 0.6705, 0.3805, 0.6426], ["O", 0.9611, 0.1192, 0.7485], ["O", 0.1527, 0.0142, 0.9142], ["Ta", 0.6972, 0.6769, 0.9373], ["O", 0.3887, 0.025, 0.7472], ["O", 0.4787, 0.9633, 0.6402], ["O", 0.3594, 0.1303, 0.6452], ["O", 0.6708, 0.5773, 0.7985], ["O", 0.731, 0.5091, 0.8568], ["Ta", 0.3517, 0.5816, 0.7861], ["O", 0.0802, 0.5041, 0.904], ["Ti", 0.3447, 0.8278, 0.9415], ["Ta", 0.2107, 0.5991, 0.8739], ["Ta", 0.5256, 0.8024, 0.8909], ["O", 0.1277, 0.9382, 0.8053], ["O", 0.7059, 0.8892, 0.8753], ["Ta", 0.7823, 0.0383, 0.7309], ["O", 0.8596, 0.8198, 0.7759], ["O", 0.8162, 0.3691, 0.8932], ["O", 0.5572, 0.4992, 0.9607], ["O", 0.3388, 0.3438, 0.728], ["O", 0.3138, 0.7448, 0.9048], ["O", 0.2747, 0.9618, 0.6965], ["O", 0.7307, 0.0667, 0.8356], ["Ta", 0.0004, 0.3376, 0.667], ["Ta", 0.8053, 0.6385, 0.8279], ["O", 0.8547, 0.8173, 0.9159], ["Ti", 0.645, 0.3442, 0.8821], ["Ti", 0.2052, 0.8828, 0.7339], ["O", 0.2631, 0.2149, 0.8411], ["O", 0.1892, 0.4444, 0.7592]]}, "definitions": "The barrier for holes is the channel's valence edge less the insulator's, and that for electrons is the insulator's conduction edge less the channel's. By our own rule, the glass's valence edge passes over one filled level for every 20 anions, which in oxides usually puts it 0.2 to 0.7 eV under the highest, and with nitrogen can put it further. Its conduction edge passes over up to as many empty levels that are spread over fewer than ten atoms.", "run_times": ["r²SCAN and HSE06 on the channel's crystal (4 atoms): 11 s on 16 vCPUs (Intel Xeon).", "melt, quench and vibrations of the glass with PET-MAD, 6 runs (97 atoms): 1,392 to 2,177 s each on 4 vCPUs (AMD EPYC).", "r²SCAN relaxation of the glass in the DFT code, 6 runs (97 atoms): 193 to 1,051 s each on 16 vCPUs (AMD EPYC, Intel Xeon).", "levels of the glass in the DFT code, once with HSE06 and twice with dielectric-dependent PBE0, 6 runs (97 atoms): 262 to 552 s each on 16 vCPUs (AMD EPYC, Intel Xeon).", "melt and quench of the insulator on the channel with PET-MAD, 10 runs (281 atoms): 668 to 3,805 s each on 16 vCPUs (AMD EPYC, Intel Xeon).", "r²SCAN relaxation of the stack in the DFT code, 10 runs (371 atoms): 432 to 1,007 s each on 16 vCPUs (AMD EPYC, Intel Xeon)."]}